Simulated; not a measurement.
{"series": "Guests put into the same voids of amorphous TaN, in which only the guest changes", "guest": "Zn", "host": "amorphous TaN", "what": "One extra Zn atom, put in turn into each cell's roomiest void and the roomiest that lies 4.5 Å or more from that, and the lowest way that was found out of the place in which it comes to rest. That can be the site of a host atom, which it has pushed away. These are single hops, often uphill or with neighbours moving too, and not a path across the film.", "method": "Plane-wave PAW DFT in our DFT code, in neutral cells at the host's own lattice, with a Gaussian smearing of 0.1 eV and no vibrational terms. r²SCAN relaxed the atoms to about 0.025 eV/Å, and ran climbing-image elastic bands to 0.06, at the one k-point (¼, ¼, ¼) and without the program's default test that a top has only one unstable direction. Its energies are single points with a search for lower electronic states, on a shifted 2×2×2 mesh, with a smooth cutoff centred on 510 eV, and are extrapolated to no smearing. PBEsol and RPBE have the same structures, scaled to the host's volume in that functional, with no relaxation or search of their own, so a very low barrier can come out negative. They start from r²SCAN's state, or for a foreign guest from V to Ni afresh, with a moment on it.", "search": "The learned potential PET-MAD-S 1.6 let the guest fall, up to six times, to any lower state that it found within 2 Å or behind a barrier under 0.3 eV. It then pulled it in up to 16 directions until it rested in a well 2 Å or more away, and relaxed up to six of those paths. r²SCAN ran up to four of the lowest. From r²SCAN's start, another learned potential then made bands to up to 32 points around the guest, and r²SCAN ran up to three of the lowest. Where r²SCAN met a lower start, both searches proposed again from there, for up to six rounds in all. r²SCAN's lowest band from the last start that moves the guest 1.8 Å or more is given, with any that ends in a well preferred. In 1 of the voids a like guest's result pointed to a much lower path or site, so its path, or its whole structure with this guest in its place, was tried too, with more rounds from any lower start. ", "definitions": "The solution energy is the cell's with the guest, less the host's and that of an atom of the guest's element. Where the host relaxed to a lower state once the guest was taken out, that state is the reference (host_settled_by_eV). The barrier is the path's top over its start, and the top over the element is the sum of those two. Any settling of the glass along the path counts in its top and end. Where the guest's resting place includes the chief moves of a still lower state, which the same cell reached once a guest was taken out in another run, that one is the reference (host_settled_in_another_run_by_eV). An element's reference is its crystal, relaxed in each functional: hexagonal close-packed Zn. A rate is (kT/h) exp(−barrier/kT), with that prefactor assumed, for a guest that is already at the start. It ignores the hop back, and so is no rate of diffusion. Neighbours lie within 0.45 Å of the sum of the two covalent radii. Charges and volumes are Bader's, and are null where the program warned of unstable basins at or beside the guest, and for Be, whose charges proved erratic. Moments are Hirshfeld's, and in a host that is otherwise no magnet a small one on the cell alone may be an artefact. atoms_near lists those within 3.6 Å of the guest, by their x, y and z from it in Å. band is at the one k-point, and gives each image's distance of the guest from its start in Å, and its energy in eV. Of the other bands, an unfinished one was usually stopped as too high, so its top is no saddle, and one to no well ends under 0.05 eV below its top. band's_warnings are the program's own codes. estimated_change_at_a_relaxed_volume_eV comes from the pressures and the bulk modulus, and isn't included in any value.", "lab_check": "This missed its check. It rests on three loose measurements of Cu's activation energy, with a mark of 25% on average. The last probably includes the energy of solution, and our mean top over the element is 58% under it. We found no value that we could use for amorphous Ta–N, Ta–Si–N, Ti–Si–N, W–N or a carbide. In 32 scored cases in metallic glasses the same barrier was on average 53% off, and too low in all. So these single hops' barriers and rates shouldn't be taken for those of long-range diffusion. No solution energy was checked.", "known_errors": "Sites differ, so in nitrides and carbides a case's mean solution energy has a standard error of about 0.24 eV (34% of its typical size), and its mean barrier one of 0.23 eV (18%). In other hosts those are 0.16 eV (26%) and 0.18 eV (16%). A missed path leaves a barrier too high, and a missed site leaves a solution energy too high and usually its barrier too low. A settling of the glass that no run exposed counts as binding, and leaves a solution energy too low. The later rounds of the search lowered the first round's top by over 0.1 eV in 161 of 791 voids. In 5% of hops the motion across the top is chiefly the host's, so the barrier of the guest's own step may differ. In 15 cases, a search twice as hard from another seed moved 90 solution energies by a mean of 0.24 eV (31% of their mean size): 22 down and 14 up by over 0.1 eV, and at worst by 2.0. It moved 88 barriers by a mean of 0.29 eV (22% of their mean size): 22 down and 24 up by over 0.1 eV, and at worst by 2.5. It moved those 15 cases' mean barriers by a mean of 0.16 eV (12% of their mean size). Going from the one k-point to the mesh moved 1309 barriers of voids and vacancies by a mean of 0.05 eV (5% of their mean size), and a 3×3×3 mesh then moved 16 voids' barriers by a mean of 0.02 eV (1% of their mean size). VASP's r²SCAN, on the same structures, differed from 23 barriers by a mean of 0.005 eV (0.5% of their mean size). The test of a top's order left 13 voids' barriers unchanged, 12 of them in metallic glasses. Three more, in trial cells of nitrides, gave no comparison, as the repeat found a lower start. No larger cell was tried.", "the_host": {"cells": "3 periodic cells with no surface, chosen from four or five for a low energy and no strong Bragg peak, though so small a cell can be partly ordered or demixed. Learned potentials quenched them from the melt (NEP89, under 1 GPa, at about 600 K/ps; PET-MAD-S 1.6 at about 300 K/ps), with springs to keep hot anions from pairing. The learned PET-MAD-S 1.6 annealed each briefly and kept whichever of 430 or more local disturbances, swaps of unlike atoms among them, lowered it, and r²SCAN relaxed it to about zero stress. Such a glass can still settle further, and a deposited film can be more porous, less pure or crystalline.", "atoms_in_a_cell": {"N": 56, "Ta": 56}, "in_r²SCAN_without_spin": {"density_g_cm3": 13.41, "one_cell's_rough_bulk_modulus_GPa": 250, "states_at_the_Fermi_level_per_eV_and_atom": 0.26, "mean_Bader_charges_e": {"N": -1.7, "Ta": 1.7}}}, "over_the_voids": {"solution_energy_eV": {"count": 6, "mean": {"PBEsol": 0.86, "RPBE": 1.25}, "r²SCAN's_range": [0.09, 1.73], "r²SCAN's_standard_error": 0.25, "methods'_agreement_beyond_0.05_eV": {"on_each_member's_sign": {"agree": 5, "disagree": 0, "too_close_to_tell": 1}, "on_each_pair's_order": {"agree": 14, "disagree": 1}}}, "barrier_eV": {"count": 6, "mean": {"r²SCAN": 1.89, "PBEsol": 1.8, "RPBE": 1.72}, "r²SCAN's_range": [0.19], "r²SCAN's_standard_error": 0.5, "methods'_agreement_beyond_0.05_eV": {"on_each_member's_sign": {"agree": 6, "disagree": 0}, "on_each_pair's_order": {"agree": 15, "disagree": 0}}}, "top_over_the_element_eV": {"count": 6, "mean": {"r²SCAN": 3.01, "PBEsol": 2.66, "RPBE": 2.97}, "r²SCAN's_range": [1.92], "r²SCAN's_standard_error": 0.28, "methods'_agreement_beyond_0.05_eV": {"on_each_member's_sign": {"agree": 6, "disagree": 0}, "on_each_pair's_order": {"agree": 12, "disagree": 1, "too_close_to_tell": 2}}}}, "voids": [{"cell": 1, "solution_energy_eV": {"r²SCAN": 0.75, "PBEsol": 0.33, "RPBE": 0.67}, "barrier_eV": {"r²SCAN": 2.75, "PBEsol": 2.64, "RPBE": 2.59}, "top_over_the_element_eV": {"r²SCAN": 3.5, "PBEsol": 2.96, "RPBE": 3.26}, "end_over_start_eV": {"r²SCAN": 1.74, "PBEsol": 1.69, "RPBE": 1.63}, "log10_of_the_hop's_rate_per_s": {"100 °C": {"r²SCAN": -24.3, "PBEsol": -22.7, "RPBE": -22.1, "spread": 2.2}, "400 °C": {"r²SCAN": -7.4, "PBEsol": -6.6, "RPBE": -6.2, "spread": 1.2}}, "in_r²SCAN": {"start's_distance_from_the_void_Å": 0.4, "at_the_start": {"neighbours": {"N": {"count": 1, "shortest_Å": 2.16, "mean_Å": 2.16}, "Ta": {"count": 9, "shortest_Å": 2.61, "mean_Å": 2.99}}, "charge_e": -0.13, "volume_Å³": 15.9, "moment_μB": 0.0}, "host_atoms_displaced_over_1_Å_at_the_start": {"N": 1}, "rise_in_the_cell's_pressure_on_insertion_GPa": 1.0, "estimated_change_at_a_relaxed_volume_eV": {"solution_energy": -0.02, "barrier": -0.08}, "at_the_top": {"neighbours": {"N": {"count": 2, "shortest_Å": 1.96, "mean_Å": 2.14}, "Ta": {"count": 6, "shortest_Å": 2.4, "mean_Å": 2.73}}, "charge_e": -0.07, "volume_Å³": 15.9, "moment_μB": 0.0, "atoms_near": "N -0.65 0.91 1.61; N -1.02 1.27 -1.65; Ta 1.32 -0.02 -2.00; Ta 0.78 -0.57 2.31; Ta -2.17 -0.58 -1.46; Ta -1.85 1.96 0.17; Ta -2.23 -0.66 1.48; N 2.82 -0.38 -0.64; N -2.31 -2.14 -0.07; N -0.82 -2.02 2.31; Ta 0.29 2.91 -1.67; Ta 2.82 2.04 -0.32; N 2.12 -2.08 1.93"}, "moving_most_across_the_top": "the guest", "at_the_end": {"neighbours": {"N": {"count": 2, "shortest_Å": 1.96, "mean_Å": 2.06}, "Ta": {"count": 6, "shortest_Å": 2.47, "mean_Å": 2.76}}, "charge_e": 0.08, "volume_Å³": 13.6, "moment_μB": 0.0}, "jump_Å": 3.7, "neighbours_left_behind": 8, "other_atoms_that_moved_over_1_Å": ["N 1.6"], "band": [[0.0, 0.0], [0.1, 0.18], [0.4, 0.56], [0.8, 1.23], [1.6, 2.53], [2.1, 2.72], [2.6, 2.67], [3.0, 2.44], [3.3, 2.03], [3.7, 1.71]], "other_bands'_tops_eV": ["2.77", "3.19 (unfinished)", "3.96 (unfinished)", "4.34 (unfinished)"], "moved_with_spin": false, "rise_in_the_cell's_pressure_from_start_to_top_GPa": 1.45}}, {"cell": 1, "doubts": ["Some of these results are doubtful; see the notes after them."], "solution_energy_eV": {"PBEsol": 0.84, "RPBE": 1.32}, "barrier_eV": {"RPBE": 2.15}, "top_over_the_element_eV": {"PBEsol": 3.0, "RPBE": 3.46}, "end_over_start_eV": {"RPBE": 1.87}, "log10_of_the_hop's_rate_per_s": {"100 °C": {"r²SCAN": -16.3, "PBEsol": -16.3, "RPBE": -16.1, "spread": 0.2}, "400 °C": {"r²SCAN": -3.0, "PBEsol": -3.0, "RPBE": -2.9, "spread": 0.1}}, "host_settled_by_eV": {"r²SCAN": 0.46}, "in_r²SCAN": {"start's_distance_from_the_void_Å": 0.5, "at_the_start": {"neighbours": {"N": {"count": 3, "shortest_Å": 1.97, "mean_Å": 2.06}, "Ta": {"count": 8, "shortest_Å": 2.71, "mean_Å": 2.97}}, "charge_e": 0.4, "volume_Å³": 12.2, "moment_μB": 0.0}, "host_atoms_displaced_over_1_Å_at_the_start": {}, "rise_in_the_cell's_pressure_on_insertion_GPa": 0.81, "estimated_change_at_a_relaxed_volume_eV": {"solution_energy": -0.05, "barrier": -0.01}, "at_the_top": {"neighbours": {"N": {"count": 4, "shortest_Å": 1.96, "mean_Å": 2.05}, "Ta": {"count": 6, "shortest_Å": 2.54, "mean_Å": 2.73}}, "charge_e": 0.87, "volume_Å³": 9.0, "moment_μB": 0.0}, "moving_most_across_the_top": "N, 4.6 Å from the guest", "at_the_end": {"neighbours": {"N": {"count": 4, "shortest_Å": 1.96, "mean_Å": 2.05}, "Ta": {"count": 6, "shortest_Å": 2.53, "mean_Å": 2.72}}, "charge_e": 0.86, "volume_Å³": 9.1, "moment_μB": 0.0}, "jump_Å": 3.41, "neighbours_left_behind": 9, "other_atoms_that_moved_over_1_Å": [], "band": [[0.0, 0.0], [0.0, 0.27], [0.4, 0.71], [1.4, 2.06], [2.0, 2.06], [2.5, 2.07], [2.1, 2.12], [2.2, 2.08], [3.0, 2.2], [3.4, 2.23], [3.4, 1.87]], "other_bands'_tops_eV": ["2.36", "4.16", "2.08 (to no well)", "2.59 (unfinished)", "2.45 (unfinished)"], "moved_with_spin": false, "rise_in_the_cell's_pressure_from_start_to_top_GPa": 0.13}, "notes_on_the_results": {"doubts": ["The host settled by 0.5 eV around this guest, so its cell is no longer quite the one that other guests met."]}}, {"cell": 2, "solution_energy_eV": {"r²SCAN": 0.09, "PBEsol": 0.0, "RPBE": 0.27}, "end_over_start_eV": {"PBEsol": 1.58, "RPBE": 1.69}, "log10_of_the_hop's_rate_per_s": {"100 °C": {"r²SCAN": -34.8, "PBEsol": -32.8, "RPBE": -31.5, "spread": 3.3}, "400 °C": {"r²SCAN": -13.3, "PBEsol": -12.2, "RPBE": -11.5, "spread": 1.8}}, "host_settled_in_another_run_by_eV": {"r²SCAN": 0.36}, "in_r²SCAN": {"start's_distance_from_the_void_Å": 3.4, "at_the_start": {"neighbours": {"N": {"count": 2, "shortest_Å": 2.33, "mean_Å": 2.34}, "Ta": {"count": 7, "shortest_Å": 2.54, "mean_Å": 2.7}}, "charge_e": -0.42, "volume_Å³": 15.6, "moment_μB": 0.0}, "host_atoms_displaced_over_1_Å_at_the_start": {"N": 2}, "rise_in_the_cell's_pressure_on_insertion_GPa": 2.1, "estimated_change_at_a_relaxed_volume_eV": {"solution_energy": -0.07, "barrier": -0.11}, "at_the_top": {"neighbours": {"N": {"count": 1, "shortest_Å": 2.01, "mean_Å": 2.01}, "Ta": {"count": 5, "shortest_Å": 2.42, "mean_Å": 2.61}}, "charge_e": -0.04, "volume_Å³": 15.5, "moment_μB": 0.0, "atoms_near": "N -0.07 1.92 0.59; N 0.20 -0.14 -2.37; Ta 1.56 0.84 1.65; Ta -0.52 -1.86 -1.51; Ta 0.64 -2.11 1.43; Ta 0.55 1.84 -1.87; N -1.11 -2.50 0.31; Ta -2.15 1.88 0.06; N -1.56 1.69 -1.79; N -0.01 0.63 3.04; N 2.00 -0.95 2.61; N -3.44 0.48 0.51"}, "moving_most_across_the_top": "the guest", "at_the_end": {"neighbours": {"N": {"count": 2, "shortest_Å": 2.05, "mean_Å": 2.09}, "Ta": {"count": 8, "shortest_Å": 2.61, "mean_Å": 2.91}}, "charge_e": 0.22, "volume_Å³": 13.3, "moment_μB": 0.0}, "jump_Å": 3.78, "neighbours_left_behind": 6, "other_atoms_that_moved_over_1_Å": [], "band": [[0.0, 0.0], [0.1, 0.4], [0.2, 0.42], [0.8, 1.59], [1.3, 2.88], [2.0, 3.6], [2.6, 3.31], [3.1, 2.78], [3.6, 2.19], [3.8, 2.26], [3.8, 1.73]], "other_bands'_tops_eV": ["3.81 (unfinished)", "3.82 (unfinished)", "4.00 (unfinished)", "5.58 (unfinished)"], "moved_with_spin": false, "rise_in_the_cell's_pressure_from_start_to_top_GPa": 1.2}}, {"cell": 2, "solution_energy_eV": {"r²SCAN": 1.73, "PBEsol": 1.53, "RPBE": 1.89}, "barrier_eV": {"r²SCAN": 0.19, "PBEsol": 0.2, "RPBE": 0.15}, "top_over_the_element_eV": {"r²SCAN": 1.92, "PBEsol": 1.73, "RPBE": 2.04}, "end_over_start_eV": {"r²SCAN": 0.03, "PBEsol": 0.14, "RPBE": 0.03}, "log10_of_the_hop's_rate_per_s": {"100 °C": {"r²SCAN": 10.4, "PBEsol": 10.1, "RPBE": 10.9, "spread": 0.8}, "400 °C": {"r²SCAN": 11.7, "PBEsol": 11.6, "RPBE": 12.0, "spread": 0.4}}, "in_r²SCAN": {"start's_distance_from_the_void_Å": 0.5, "at_the_start": {"neighbours": {"N": {"count": 2, "shortest_Å": 2.04, "mean_Å": 2.06}, "Ta": {"count": 7, "shortest_Å": 2.62, "mean_Å": 2.82}}, "charge_e": 0.21, "volume_Å³": 13.0, "moment_μB": 0.0}, "host_atoms_displaced_over_1_Å_at_the_start": {}, "rise_in_the_cell's_pressure_on_insertion_GPa": 1.1, "estimated_change_at_a_relaxed_volume_eV": {"solution_energy": -0.03, "barrier": -0.03}, "at_the_top": {"neighbours": {"N": {"count": 3, "shortest_Å": 1.93, "mean_Å": 2.02}, "Ta": {"count": 7, "shortest_Å": 2.66, "mean_Å": 2.96}}, "charge_e": 0.95, "volume_Å³": 10.5, "moment_μB": 0.0}, "moving_most_across_the_top": "the guest", "at_the_end": {"neighbours": {"N": {"count": 4, "shortest_Å": 1.92, "mean_Å": 2.04}, "Ta": {"count": 7, "shortest_Å": 2.76, "mean_Å": 2.96}}, "charge_e": 1.01, "volume_Å³": 10.1, "moment_μB": 0.0}, "jump_Å": 3.17, "neighbours_left_behind": 8, "other_atoms_that_moved_over_1_Å": [], "band": [[0.0, 0.0], [0.1, -0.03], [0.7, 0.13], [1.4, 0.22], [2.2, 0.18], [2.7, 0.24], [3.2, 0.09]], "band's_warnings": ["neb_end_point"], "other_bands'_tops_eV": ["0.24", "1.03 (unfinished)", "1.07 (unfinished)", "3.10 (unfinished)"], "moved_with_spin": false, "rise_in_the_cell's_pressure_from_start_to_top_GPa": 0.51}}, {"cell": 3, "solution_energy_eV": {"r²SCAN": 1.5, "PBEsol": 1.17, "RPBE": 1.77}, "barrier_eV": {"r²SCAN": 1.83, "PBEsol": 1.74, "RPBE": 1.5}, "top_over_the_element_eV": {"r²SCAN": 3.33, "PBEsol": 2.91, "RPBE": 3.27}, "end_over_start_eV": {"r²SCAN": 1.22, "PBEsol": 1.16, "RPBE": 0.78}, "log10_of_the_hop's_rate_per_s": {"100 °C": {"r²SCAN": -11.8, "PBEsol": -10.6, "RPBE": -7.3, "spread": 4.5}, "400 °C": {"r²SCAN": -0.5, "PBEsol": 0.1, "RPBE": 1.9, "spread": 2.4}}, "in_r²SCAN": {"start's_distance_from_the_void_Å": 0.3, "at_the_start": {"neighbours": {"N": {"count": 4, "shortest_Å": 1.99, "mean_Å": 2.1}, "Ta": {"count": 7, "shortest_Å": 2.85, "mean_Å": 3.07}}, "charge_e": 1.11, "volume_Å³": 9.7, "moment_μB": 0.0}, "host_atoms_displaced_over_1_Å_at_the_start": {}, "rise_in_the_cell's_pressure_on_insertion_GPa": 0.29, "estimated_change_at_a_relaxed_volume_eV": {"solution_energy": 0.0, "barrier": -0.05}, "at_the_top": {"neighbours": {"N": {"count": 3, "shortest_Å": 1.88, "mean_Å": 1.99}, "Ta": {"count": 6, "shortest_Å": 2.64, "mean_Å": 2.78}}, "charge_e": 0.92, "volume_Å³": 9.8, "moment_μB": 0.0}, "moving_most_across_the_top": "the guest", "at_the_end": {"neighbours": {"N": {"count": 2, "shortest_Å": 1.91, "mean_Å": 1.97}, "Ta": {"count": 8, "shortest_Å": 2.55, "mean_Å": 2.81}}, "charge_e": 0.11, "volume_Å³": 12.4, "moment_μB": 0.0}, "jump_Å": 2.86, "neighbours_left_behind": 8, "other_atoms_that_moved_over_1_Å": [], "band": [[0.0, 0.0], [0.6, 0.21], [1.3, 1.18], [2.0, 1.8], [2.6, 1.58], [2.8, 1.45], [2.9, 1.23]], "other_bands'_tops_eV": ["1.80", "2.14", "2.71 (unfinished)", "2.74 (unfinished)"], "proposed_paths_that_gave_no_band": 1, "moved_with_spin": false, "rise_in_the_cell's_pressure_from_start_to_top_GPa": 1.4}}, {"cell": 3, "solution_energy_eV": {"r²SCAN": 1.46, "PBEsol": 1.28, "RPBE": 1.57}, "barrier_eV": {"r²SCAN": 0.91, "PBEsol": 0.69, "RPBE": 0.67}, "top_over_the_element_eV": {"r²SCAN": 2.37, "PBEsol": 1.97, "RPBE": 2.24}, "end_over_start_eV": {"r²SCAN": 0.73, "PBEsol": 0.51, "RPBE": 0.48}, "log10_of_the_hop's_rate_per_s": {"100 °C": {"r²SCAN": 0.6, "PBEsol": 3.6, "RPBE": 3.8, "spread": 3.2}, "400 °C": {"r²SCAN": 6.3, "PBEsol": 8.0, "RPBE": 8.1, "spread": 1.8}}, "host_settled_in_another_run_by_eV": {"r²SCAN": 0.38}, "in_r²SCAN": {"start's_distance_from_the_void_Å": 0.8, "at_the_start": {"neighbours": {"N": {"count": 3, "shortest_Å": 1.97, "mean_Å": 2.06}, "Ta": {"count": 8, "shortest_Å": 2.58, "mean_Å": 2.95}}, "charge_e": 0.52, "volume_Å³": 11.4, "moment_μB": 0.0, "atoms_near": "N 1.87 -0.32 -0.53; N -1.75 -0.59 1.01; N -1.01 0.58 -1.76; Ta -1.75 1.89 -0.18; Ta -0.23 1.28 2.29; Ta 1.75 -2.05 0.66; Ta 2.52 1.09 1.06; Ta 0.45 2.11 -2.01; N 0.33 -2.52 -1.62; Ta -0.79 -1.53 2.68; Ta -1.31 -1.48 -2.54; N 2.09 2.41 -0.64; N 0.01 -3.01 1.27; Ta 1.98 -1.48 -2.26; N -0.94 3.07 1.35; N 2.94 -0.87 1.79"}, "host_atoms_displaced_over_1_Å_at_the_start": {"N": 3, "Ta": 1}, "rise_in_the_cell's_pressure_on_insertion_GPa": 1.92, "estimated_change_at_a_relaxed_volume_eV": {"solution_energy": -0.09, "barrier": -0.13}, "at_the_top": {"neighbours": {"N": {"count": 1, "shortest_Å": 1.95, "mean_Å": 1.95}, "Ta": {"count": 6, "shortest_Å": 2.37, "mean_Å": 2.65}}, "charge_e": -0.32, "volume_Å³": 14.8, "moment_μB": 0.0}, "moving_most_across_the_top": "the guest", "at_the_end": {"neighbours": {"N": {"count": 2, "shortest_Å": 2.09, "mean_Å": 2.14}, "Ta": {"count": 6, "shortest_Å": 2.46, "mean_Å": 2.65}}, "charge_e": -0.23, "volume_Å³": 14.4, "moment_μB": 0.0}, "jump_Å": 3.88, "neighbours_left_behind": 10, "other_atoms_that_moved_over_1_Å": ["Ta 1.2"], "band": [[0.0, 0.0], [0.1, 0.17], [0.1, 0.12], [0.1, -0.05], [0.6, 0.13], [1.2, 0.48], [1.7, 0.74], [2.2, 0.85], [2.8, 0.89], [3.3, 0.84], [3.9, 0.71]], "band's_warnings": ["neb_end_point"], "other_bands'_tops_eV": ["0.89", "0.96", "1.59", "1.07 (unfinished)", "1.15 (unfinished)", "1.23 (unfinished)"], "moved_with_spin": false, "rise_in_the_cell's_pressure_from_start_to_top_GPa": 1.28}}], "run_times": ["a search for paths on the learned potential PET-MAD-S 1.6 (113 atoms): 4,201 s on 16 vCPUs (AMD EPYC).", "r²SCAN relaxations and elastic bands in our DFT code, for a guest in a void, 15 runs (113 atoms): 34 to 216 s each on one H200.", "searches for saddles and their ends with a learned potential, and not DFT, 8 runs (113 atoms): 35 to 131 s each on one shared H100.", "searches for lower electronic states, and single points in r²SCAN, PBEsol and RPBE, in our DFT code, 8 runs (112 to 113 atoms): 38 to 122 s each on one H200.", "a search for paths on the learned potential PET-MAD-S 1.6, 3 runs (113 atoms): 1,114 to 2,041 s each on 4 vCPUs (AMD EPYC, AMD EPYC 9755, Intel Xeon).", "r²SCAN relaxations and elastic bands in our DFT code, for a guest in a void, 3 runs (113 atoms): 34 to 43 s each on one H100.", "searches for lower electronic states, and single points in r²SCAN, PBEsol and RPBE, in our DFT code, 3 runs (112 to 113 atoms): 44 to 117 s each on one H100.", "r²SCAN relaxation of an element's crystal in our DFT code (2 atoms): 9 s on 8 vCPUs (AMD EPYC).", "PBEsol relaxation of an element's crystal in our DFT code (2 atoms): 6 s on 8 vCPUs (AMD EPYC).", "RPBE relaxation of an element's crystal in our DFT code (2 atoms): 7 s on 8 vCPUs (AMD EPYC)."]}